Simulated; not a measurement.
{"formula": "RbTaV2O8", "space_group": "Pnma", "property": "elastic stiffness", "method": {"name": "r²SCAN, from the stresses under strains of about 1% with the atoms relaxed, at 0 K", "program": "dft", "known_error": "In our tests of r²SCAN on semiconductors and insulators without moments, the bulk modulus was typically 6% from the measured one (167 crystals), and the shear modulus 4%, mostly too high (57)."}, "notes": ["The constants are the independent ones, in Voigt's notation, with x along a and y in the plane of a and b.", "The first three moduli are a polycrystal's, as Hill's means of Reuss's and Voigt's bounds, and they give the sound speeds and the Debye temperature. The hydrostatic bulk modulus is a single crystal's, in the limit of zero pressure. The minimum conductivity is Cahill's estimate of what vibrations alone would carry in the same solid fully disordered, at high temperature, and isn't the crystal's.", "An elastically stable crystal can still have unstable vibrations.", "The values leave out spin–orbit coupling.", "The remaining notes are on the crystal's structure and ground state.", "In a chromate or an alkali metal's vanadate, the gap in r²SCAN can be too wide, as four were by 15 to 23% in our tests."], "caution": "Some of these results are doubtful; see the notes after them.", "structure": {"cell": {"a": 14.904, "b": 5.595, "c": 9.088}, "sites": [["Rb", "4c", 0.1108, 0.25, 0.0562], ["Ta", "4c", 0.16, 0.25, 0.5033], ["V", "4c", 0.3362, 0.25, 0.2476], ["V", "4c", 0.4388, 0.25, 0.816], ["O", "4c", 0.0386, 0.25, 0.5866], ["O", "4c", 0.282, 0.25, 0.4193], ["O", "4c", 0.4427, 0.25, 0.2739], ["O", "4c", 0.4573, 0.25, 0.6405], ["O", "8d", 0.1241, 0.0035, 0.3601], ["O", "8d", 0.1957, 0.0014, 0.6469]], "relaxed_in": "r²SCAN", "starting_structure": "a calculated one from the Materials Project"}, "values": {"bulk_modulus_GPa": 30.5, "shear_modulus_GPa": 17.3, "young_modulus_GPa": 43.5, "poisson_ratio": 0.26, "elastically_stable": true, "elastic_constants_GPa": {"C11": 36.7, "C12": 9.6, "C13": 11.6, "C22": 135, "C23": 26.9, "C33": 48.6, "C44": 11.2, "C55": 24.2, "C66": 8.3}, "density_g_per_cm3": 4.35, "hydrostatic_bulk_modulus_GPa": 25.7, "bulk_modulus_bounds_GPa": [25.7, 35.2], "shear_modulus_bounds_GPa": [14.3, 20.2], "universal_anisotropy_index": 2.4, "bulk_over_shear_modulus": 1.77, "young_moduli_along_x_y_z_GPa": [33.8, 120, 40.6], "linear_compressibilities_along_x_y_z_per_TPa": [22.1, 3.13, 13.6], "longitudinal_sound_speed_km_per_s": 3.51, "transverse_sound_speed_km_per_s": 1.99, "mean_sound_speed_km_per_s": 2.21, "debye_temperature_K": 263, "minimum_lattice_thermal_conductivity_W_per_m_K": 0.66}, "ground_state": {"method": "r²SCAN", "program": "dft", "energy_above_hull_meV_per_atom": 0, "magnetic_order": "none"}, "notes_on_the_results": {"notes": ["The crystal is so anisotropic that its polycrystal's moduli are only a rough guide."]}, "run_times": {"this_property": ["r²SCAN relaxation in a fixed cell for the elastic constants, 7 runs (48 atoms, 24 k-points): from 28 s (4 steps) to 2.2 min (7 steps) on 16 vCPUs (Intel Xeon), summing to 7.4 min."]}}